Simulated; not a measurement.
{"formula": "C10H18P2Sn", "space_group": "C2/c", "property": "orbital make-up of the electronic states", "method": {"name": "r²SCAN+rVV10, with Löwdin's projections of the states", "program": "our DFT code", "known_error": "In our tests on 61 crystals, our DFT code and VASP agreed within 0.05 eV on a centre and 1 point on a share nine times in ten, but another choice of orbitals often changes a share by 10 to 60% of itself, and typically moves a centre by 0.1 eV, or by 0.3 for an early metal's d and 0.7 for a metal's p."}, "notes": ["Our DFT code projects the states on free atoms' orbitals, made orthogonal by Löwdin's method, and our own script averages over energy, so counts and shares are approximate.", "A shell's centre is the mean energy of the middle 80% of its filled states, over all its element's atoms, and its marks are the means around their 10% and 90% points. Its count includes its share of the bonds, so a formally empty shell has one too.", "The shares of the highest filled and the lowest empty state are means over any states that are degenerate with them. Those within 0.3 eV can differ, since a flatter band nearby can outweigh that state.", "The rest of the states lies in shells that aren't named, such as most elements' outer s, or in no orbital, as between the atoms.", "These states are calculated without spin–orbit coupling, which would split Sn 5p.", "The remaining notes are on the crystal's structure and ground state.", "In a crystal of molecules, the gap in r²SCAN+rVV10 was typically 35 to 45% narrower than by G₀W₀ in our tests."], "values": {"filled_shells": {"Sn 5s": {"electrons_per_atom": 1.8, "centre_eV": -4.58, "lower_mark_eV": -7.2, "upper_mark_eV": -1.4}, "Sn 5p": {"electrons_per_atom": 1.8, "centre_eV": -1.37, "lower_mark_eV": -7.4, "upper_mark_eV": -0.3}, "C 2p": {"electrons_per_atom": 3.3, "centre_eV": -5.17, "lower_mark_eV": -10.2, "upper_mark_eV": -2.3}, "P 3p": {"electrons_per_atom": 3.1, "centre_eV": -2.74, "lower_mark_eV": -8.5, "upper_mark_eV": -0.3}, "H 1s": {"electrons_per_atom": 0.6, "centre_eV": -5.0, "lower_mark_eV": -8.0, "upper_mark_eV": -3.3}}, "shares_within_0.3_eV_of_the_valence_band_top_percent": {"P 3p": 42, "C 2p": 37, "Sn 5p": 15, "H 1s": 1, "the rest": 5}, "shares_within_0.3_eV_of_the_conduction_band_bottom_percent": {"Sn 5p": 47, "P 3p": 30, "C 2p": 9, "H 1s": 2, "Sn 5s": 1, "the rest": 10}, "shares_of_the_highest_filled_state_percent": {"P 3p": 61, "C 2p": 21, "Sn 5p": 15, "the rest": 3}, "shares_of_the_lowest_empty_state_percent": {"Sn 5p": 55, "P 3p": 24, "C 2p": 7, "H 1s": 3, "the rest": 11}}, "structure": {"cell": {"a": 19.471, "b": 5.977, "c": 10.475, "beta": 95.58}, "sites": [["Sn", "4e", 0, 0.0744, 0.25], ["C", "8f", 0.058, 0.2816, 0.7946], ["C", "8f", 0.1323, 0.298, 0.8504], ["C", "8f", 0.1415, 0.1857, 0.9822], ["C", "8f", 0.1521, 0.4538, 0.3665], ["C", "8f", 0.1799, 0.1884, 0.7606], ["P", "8f", 0.0211, 0.3008, 0.6305], ["H", "8f", 0.1079, 0.2633, 0.0475], ["H", "8f", 0.1183, 0.3702, 0.429], ["H", "8f", 0.1288, 0.0079, 0.9757], ["H", "8f", 0.1472, 0.3691, 0.2736], ["H", "8f", 0.1689, 0.0099, 0.7492], ["H", "8f", 0.1738, 0.2659, 0.6654], ["H", "8f", 0.1948, 0.2029, 0.0246], ["H", "8f", 0.2055, 0.4366, 0.4085], ["H", "8f", 0.2339, 0.2074, 0.7986]], "relaxed_in": "r²SCAN+rVV10", "starting_structure": "a measured one from the Crystallography Open Database"}, "ground_state": {"method": "r²SCAN+rVV10", "program": "our DFT code", "energy_above_hull_meV_per_atom": 134, "magnetic_order": "none"}, "notes_on_the_results": {"notes": ["Energies are from the valence-band top, and states are counted down to −12 eV, or −17 for Sn 5s, Sn 5p, C 2p and P 3p. A shell may have gaps between its marks, so its centre is a mean and needn't be a level. Weight in a distant band can pull a mark far out, and the centre too.", "The remaining notes are on the crystal's structure and ground state.", "Its volume ends 5% smaller than in the measured structure from which it began. The calculation leaves out thermal and zero-point expansion."]}, "run_times": {"this_property": ["Our DFT code, r²SCAN+rVV10 single point with density of states (62 atoms, 75 k-points, 600-point k-mesh for the density of states): 1.9 min on 16 vCPUs (AMD EPYC)."]}}